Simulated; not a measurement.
{"step": "Al(N(CH3)2)F2* → Al(N(CH3)2)F* + F*", "face": "RuAl(100)", "about": "Part of a network of reactions for the thermal atomic layer deposition of RuAl on itself. The slab was cut from the crystal at rev-vdW-DF2's lattice (a = 2.993 Å), and is 8.8 Å thick, with its lowest 57% of atoms held and Al outermost. In rev-vdW-DF2 it had the lowest surface energy of 8 endings of 5 low-index faces that aren't polar, each in its smallest cell, at chemical potentials midway between those of the film's equilibria with its two neighbouring solids. In rev-vdW-DF2's tests of this slab with Cl, CO and an adatom, a finer k-mesh than the energies' moved an energy of adsorption by up to 0.02 eV (0.9%), a wider cell (where the site was the same) by 0.02 eV (0.9%), and more held layers by 0.02 eV (1.2%), where the percentages are of those energies' mean size.", "method": "Plane-wave PAW DFT in our DFT code. rev-vdW-DF2 made the structures and vibrations, from starts that learned potentials proposed, and r²SCAN+rVV10, optB88-vdW and RPBE are single points on those structures. optB88-vdW is close kin to rev-vdW-DF2, so their agreement shows little, and RPBE has no dispersion, so it binds large fragments too weakly. A star marks what is adsorbed. Each fragment is alone in its cell on a clean face, where a film that grows is crowded and rough. Energies are electronic, with no zero-point energy unless they say so. The slab is Al48Ru36, with its lowest 48 atoms held, in a cell of 1.07 nm² by 25 Å, with a dipole correction. Its k-mesh is 2×2 shifted for structures and 3×3 for energies, which are extrapolated from a Gaussian smearing of 0.2 eV. Each energy had a search for lower electronic states. rev-vdW-DF2's also tested for a magnet, and the other methods have spin only where it found one. Wavenumbers are with the slab held still, so by the reduced mass the stretch of a bond to one of its atoms is too low, by up to about half where that atom is much the lighter. Reactants and products are each at their lowest found, and apart, from runs that aren't among those timed here. Free molecules and solids were relaxed in rev-vdW-DF2 too, in cells and meshes of their own, and each method has one cutoff for them and the slab. Atoms count as bonded within 1.22 times the sum of their covalent radii plus 0.1 Å, and hollows of different stacking aren't told apart.", "search": "The learned potential PET-MAD began 18 scans and 40 guesses with the bonds half made, and refined the lowest, which it also tried at 24 other places. Another learned potential climbed from 32 copies of the lowest tops. DFT tried 3 of the lowest paths, and a lower one may exist. Moves between sites and conformers are taken to be faster than the step. One calculator jumped between all these structures, which is the likely cause of any warning on its trajectory's energy.", "known_errors": ["Against 15 barriers of small molecules on Ru, Rh, Ir and NiAl, derived from measurements (three are those of functionals that match molecular beams, one of them RPBE), the mean absolute error was 0.41 eV (46% of the mean size) in rev-vdW-DF2, 0.50 (55%) in r²SCAN+rVV10, 0.35 (39%) in optB88-vdW and 0.16 (18%) in RPBE. On average rev-vdW-DF2 put the 7 from the gas 0.56 eV (77%) too low, the 5 splittings on the surface 0.29 eV (31%) too low and the 3 recombinations 0.28 eV (22%) too high. In rev-vdW-DF2, 29 differences between them of over 0.2 eV (0.87 on average) were 58% off, and 86% had the right sign. So rev-vdW-DF2 missed our pass mark (0.2 eV and 25%, with differences under 50% off and 85% right in sign). RPBE met it. Trends between faces are barely tested. No measured case had a halogen, a precursor or a large ligand, or was on Mo or a silicide.", "In all 26 whole reactions that were checked against tabulated enthalpies (of metal halides, carbonyls and RuO₄), all four methods put the way from the gaseous precursor to the film too far uphill, by a mean 1.6 to 1.9 eV a molecule (47% to 57% of the mean size). Their spread doesn't show this error, and how it's shared among the steps is unknown.", "A random 162 steps were searched again on PET-MAD alone, about three times as hard and from another seed. In rev-vdW-DF2 its top was over 0.1 eV lower (about 14% of a typical barrier) in 24, and that much higher in 11. Only 10 of the lower ones were converged saddles that lead to the products, and those were at most 0.5 eV lower.", "As a test of the program alone, VASP made r²SCAN+rVV10 single points on the same structures for 1099 steps of smaller fragments without spin. Its barriers differed from our DFT code's by a mean 0.004 eV (0.6% of their mean size), and by at most 0.03."], "outcome": "The top is a saddle that was converged on DFT's forces, with a negative curvature along its mode. DFT relaxations from its two sides gave the structures before and after it. Those could stop at 0.05 eV/Å, so either may be a shelf and no true minimum.", "top_above_the_reactants_eV": {"rev-vdW-DF2": 1.07, "r²SCAN+rVV10": 1.34, "optB88-vdW": 1.07, "RPBE": 1.12, "range": "0.27 eV, 23% of their mean size (0.27 eV without RPBE)"}, "top_above_the_free_molecule_eV": {"rev-vdW-DF2": -1.89, "r²SCAN+rVV10": -1.9, "optB88-vdW": -1.97, "RPBE": -0.82, "range": "1.15 eV, 70% of their mean size (0.08 eV without RPBE)", "signs": "agree"}, "reaction_energy_eV": {"rev-vdW-DF2": 0.69, "r²SCAN+rVV10": 1.01, "optB88-vdW": 0.68, "RPBE": 0.66, "range": "0.35 eV, 46% of their mean size (0.33 eV without RPBE)", "signs": "agree"}, "rates": {"about": "By transition-state theory, at kT/h over the highest in free energy of the top and the two sides, with no tunnelling, diffusion or count of equivalent paths. Where two fragments meet, a constant is per site, and is to be multiplied by both coverages. The adsorbate's atoms vibrate harmonically on a rigid slab, with imaginary modes and those under 50 cm⁻¹ raised to that, which understates the entropy of what is loosely bound.", "°C": [200, 300, 400], "forward": {"rev-vdW-DF2_zero_point_change_to_the_top_eV": -0.04, "rev-vdW-DF2_prefactor_over_the_top_at_300_°C_per_s": "3.3e+12", "log10_rate_constant_per_s": {"rev-vdW-DF2": [1.4, 3.4, 4.8], "r²SCAN+rVV10": [-1.4, 1.0, 2.8], "optB88-vdW": [1.5, 3.5, 4.8], "RPBE": [0.9, 3.0, 4.4], "range": [2.9, 2.5, 2.0], "range_without_RPBE": [2.9, 2.5, 2.0]}}, "backward": {"rev-vdW-DF2_zero_point_change_to_the_top_eV": 0.0, "rev-vdW-DF2_prefactor_over_the_top_at_300_°C_per_s": "1.5e+12", "log10_rate_constant_per_s": {"rev-vdW-DF2": [8.1, 8.8, 9.3], "r²SCAN+rVV10": [8.6, 9.3, 9.7], "optB88-vdW": [8.0, 8.8, 9.3], "RPBE": [7.2, 8.1, 8.7], "range": [1.4, 1.2, 1.0], "range_without_RPBE": [0.6, 0.5, 0.4]}}, "from_the_gas": {"about": "Of an ideal gas that is trapped at every collision, and then either leaves or takes this step, on 15 sites a nm².", "collisions_per_site_and_s_at_10_Pa": [7700.0, 7000.0, 6500.0], "log10_chance_per_collision": {"rev-vdW-DF2": [0.0, 0.0, 0.0], "r²SCAN+rVV10": [0.0, 0.0, 0.0], "optB88-vdW": [0.0, 0.0, 0.0], "RPBE": [0.0, -0.1, -0.4], "range": [0.0, 0.1, 0.4], "range_without_RPBE": [0.0, 0.0, 0.0]}}}, "in_rev-vdW-DF2": {"apart": {"Al(N(CH3)2)F2*": "Al to 4 Al and 1 Ru; N to 1 Al; F to 1 Al", "Al(N(CH3)2)F*": "Al to 4 Al and 1 Ru; N to 1 Al; F to 1 Al", "F*": "F to 1 Al"}, "along_the_path": {"before": {"eV_against_the_top_on_the_structures_mesh": -0.89, "parting_Al1–F11_Å": 1.79, "bonded": "Al to 4 Al and 1 Ru; N to 1 Al; F to 1 Al (×2)"}, "top": {"eV_against_the_top_on_the_structures_mesh": 0.0, "parting_Al1–F11_Å": 3.32, "bonded": "Al to 4 Al and 1 Ru; N to 1 Al; F to 2 Al; F to 1 Al"}, "after": {"eV_against_the_top_on_the_structures_mesh": -0.05, "parting_Al1–F11_Å": 3.61, "bonded": "Al to 4 Al and 1 Ru; N to 1 Al; F to 2 Al; F to 1 Al"}}, "at_the_top": {"bonds_to_the_slab_Å": {"Al1–Al(s)": [2.62, 2.67, 2.77, 2.95], "Al1–Ru(s)": [2.69], "N6–Al(s)": [2.04], "F11–Al(s)": [1.82, 2.3], "F12–Al(s)": [1.86]}, "own_bonds_Å": {"Al1–N6": 1.99, "C2–N6": 1.48, "N6–C7": 1.48, "Al1–F12": 1.86}, "bader_charge_e": -1.66, "bader_charges_e": {"Al1": 1.16, "C2": 0.3, "N6": -1.49, "C7": 0.3, "F11": -0.95, "F12": -0.97}, "work_function_eV": {"clean": 3.36, "with_it": 3.58}, "d_band_centre_of_the_bonded_atoms_when_clean_eV": -1.24, "largest_move_of_a_slab_atom_Å": 0.3, "wavenumbers_cm-1": "105i 96 115 141 153 172 184 209 216 239 256 284 325 343 408 415 463 498 893 1023 1074 1097 1134 1207 1385 1411 1416 1436 1439 1452 2880 2895 2940 2944 3007 3027", "structure_Å": "Al1 0.00 0.00 1.73; C2 -1.83 -1.93 2.92; H3 -2.85 -2.37 2.91; H4 -1.51 -1.83 3.97; H5 -1.16 -2.64 2.42; N6 -1.82 -0.62 2.24; C7 -2.67 0.30 3.03; H8 -2.27 0.43 4.05; H9 -2.71 1.29 2.54; H10 -3.69 -0.10 3.10; F11 1.27 -3.06 1.60; F12 -0.44 1.80 1.93; Ru(s) -0.09 -0.22 -0.96; Al(s) 0.45 -2.43 0.11; Al(s) -0.55 2.03 0.08; Al(s) 2.10 0.18 0.16; Al(s) -2.25 -0.66 0.25; Al(s) 2.73 -3.90 0.04"}}, "notes": ["No barrier was sought between the gas and its adsorbed state."], "run_times": ["a search for a fragment's poses with the learned potential PET-MAD (96 atoms): 481 s on 16 vCPUs (AMD EPYC).", "a search for a step's saddles with the learned potential PET-MAD (96 atoms): 808 s on 16 vCPUs (AMD EPYC).", "rev-vdW-DF2 search for a saddle and its ends in our DFT code, with the learned potential PET-MAD choosing the steps, 2 runs (96 atoms): 413 to 662 s each on 16 vCPUs (AMD EPYC, Intel Xeon).", "rev-vdW-DF2 relaxation of a slab in our DFT code (84 atoms): 28 s on 16 vCPUs (AMD EPYC).", "rev-vdW-DF2 single point on a slab in our DFT code, with a search for lower electronic states, 3 runs (84 to 96 atoms): 19 to 293 s each on 16 vCPUs (AMD EPYC).", "r²SCAN+rVV10 single point on a slab in our DFT code, with a search for lower electronic states, 2 runs (84 to 96 atoms): 89 to 440 s each on 16 vCPUs (AMD EPYC, Intel Xeon).", "optB88-vdW single point on a slab in our DFT code, with a search for lower electronic states, 2 runs (84 to 96 atoms): 40 to 42 s each on 16 vCPUs (AMD EPYC).", "RPBE single point on a slab in our DFT code, with a search for lower electronic states, 2 runs (84 to 96 atoms): 21 to 39 s each on 16 vCPUs (AMD EPYC).", "searches for saddles and their ends with a learned potential, and not DFT (96 atoms): 22 s on one shared H100.", "rev-vdW-DF2 force constants of an adsorbate by finite differences in our DFT code, 2 runs (96 atoms): 491 to 501 s each on 16 vCPUs (AMD EPYC)."]}